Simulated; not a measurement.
{"property": "core-level binding energies and their shifts (XPS)", "surface": "hydroxylated hexagonal La₂O₃(0001), with 10.0 OH per nm²", "species": "What this step leaves on the surface.", "step": "Co-reactant's ligand exchange, on hydroxylated hexagonal La₂O₃(0001), with 10.0 OH per nm²: first AlMe₂Cl monomer binds at O–H and loses Me as CH₄; and in this step H₂O replaces the grafted group's Me with OH, releasing CH₄", "equation": "O–AlMeCl* + H₂O → O–AlCl(OH)* + CH₄", "notation": "A star marks what is bound to the surface. The atoms before a grafted atom count the surface's hydrogens that its ligands have taken, and it may be bonded to more. Me is methyl.", "molecules": ["AlMe₂Cl, chlorodimethylaluminium (DMAC)", "H₂O, water", "CH₄, methane"], "structure_from": "r²SCAN+rVV10 in our DFT code relaxed it, after a search with a learned potential. In that functional the step's energy is -1.61 eV, where a negative one is downhill. That doesn't show that the step occurs, and the product may have lower forms.", "series": ["Core levels after a step on several surfaces: first AlMe₂Cl monomer binds at X–H and loses Me as CH₄; and in this step H₂O replaces the grafted group's Me with OH, releasing CH₄, changing the surface", "Core levels after a step on hydroxylated hexagonal La₂O₃(0001), with 10.0 OH per nm²: first a precursor of Al binds at O–H and loses Me as CH₄; and in this step H₂O replaces the grafted group's Me with OH, releasing CH₄, changing the rest of the precursor"], "slab": "The slab was cut from the bulk crystal, with 2 layers of five planes, of which the lowest is held. Water was split on it, at places that were sought with the learned potential PET-MAD and ranked in r²SCAN+rVV10. Its top layer is an oxyhydroxide, with one OH in twelve buried. Its back is bare and relaxed. Here its cell has 61 O, 36 La, 12 H, Al and Cl in all, on 1.20 nm², which makes 0.83 of the added species per nm². The ending has many forms. This is the lowest that a search found in this cell, and an adsorbate may bring about a lower one. The clean face is metastable, as a rearranged form of a slab of 108 atoms lies about 0.2 eV lower in r²SCAN+rVV10.", "definition": "A binding energy is the energy that takes one electron out of that atom's core shell, with the other electrons relaxed and the nuclei held, as in the main line of an X-ray photoelectron spectrum (XPS). It counts from the clean face's vacuum level, with the substrate's own lines held where they are on the clean face, as spectra are aligned in practice. A measured spectrum counts from the sample's Fermi level, and so lies several eV lower, so it's the distances between the lines here, the substrate's included, that compare with one. A shift is this line less the other, so that a positive one is a higher binding energy. Its initial-state part is the change in the depth of the shell's Kohn–Sham level without a hole, and its final-state part is the rest, which is negative where the hole is better screened. Satellites, multiplets and vibrations are left out.", "method": "Plane-wave PAW DFT in VASP 6.6.1, in r²SCAN, HSE06 and PBEsol, all on that one structure, with a cutoff of 450 eV, real-space projectors, Gaussian smearing of 0.05 eV, the Γ point, and the Coulomb kernel cut off across the vacuum. The PAW files are O, La, H, Al_GW and Cl_GW. Each energy is the difference of two self-consistent total energies, with and without the hole (ΔSCF). The hole is spherical and has no spin, and the rest of the core is frozen. The runs have no spin. The electron leaves the slab. Our own classical correction turns the thin slab, with a hole in every cell, into a thick solid with one hole. It treats the hole as a charge in a layered dielectric (after Komsa and Pasquarello, Phys. Rev. Lett. 110, 095505, 2013), whose permittivity is the slab's own answer to a field in r²SCAN. With a hole the bands' fillings are held, with few or no empty bands, so VASP's warnings of too few bands and of their order are expected. The energy is minimised until a step gains under 3 meV, or for at most 16 steps (twice, if those still gain over 30), in PBEsol from the ground state's orbitals, and then in each other functional from the last one's. That aims at the state which grows out of the ground state, though where the hole pulls an empty level down, electrons can drift into it. Charges are Bader's, from critic2, and count the hole's own. They're only a rough guide to a shift, since a hole makes its atom's basin swell, and the border between two atoms of one element moves easily. So a species' gain of Bader electrons overstates what the hole draws from the slab, most of all where its atom is bonded to the surface. A bond here is a distance within about 0.4 Å of the sum of two covalent radii. For H that is 0.3 Å, so a line's fragment may be named without an H that bridges to the surface.", "scale": "The calculation gives only differences, so each functional is made to match one measured line of each element, which no shift depends on: Al 2p3/2 at 72.7 eV from the Fermi level in aluminium (as given by Preobrajenski et al., 2021), with HSE06 made to match r²SCAN on AlCl3 gas instead; Cl 2p3/2 at 207.39 eV in HCl gas (as given by Beach, 1985); O 1s at 539.9 eV in H2O gas (as given by Ozaki et al., 2016). ", "known_errors": "Our lab check was on OH, water and small molecules on oxides, half of them on TiO₂. r²SCAN missed 14 measured shifts between two lines of one element in one sample by 0.30 eV on average, or 11% of their mean size (HSE06 by 0.31 eV and PBEsol by 0.29 eV), and by 1.1 at most, and had the right sign in 14 of the 14 of 0.2 eV or more. It missed 4 distances between lines of unlike elements by 0.34 eV on average, or 0.16% (HSE06 by 0.26 eV and PBEsol by 0.53 eV), and by 0.5 at most. That met our own marks. It had no case like this one, with such a species on this sort of substrate, so these values' errors may be larger. The scale of Al is set in a metallic crystal, and carries over to other materials less well. On such scales r²SCAN's binding energies of gases were off from measurements by -0.1 to +0.1 eV for Sn, -1.2 to -0.3 eV for Ti, -1.1 to -0.3 eV for Cr, +0.3 to +0.4 eV for Fe and +0.2 to +0.9 eV for Co (at most 0.3%), and no other element was tested. A distance between such a line and another element's has that error too, and shifts between like compounds should be surer. On the molecules by which we chose the PAW files, r²SCAN's shifts differed on average from those of all-electron PySCF, whose whole core relaxes, by 0.15 eV for Al (6%; 6 molecules; 0.09 eV in the final-state part alone), 0.09 eV for Cl (3%; 7 molecules; 0.03 eV in the final-state part alone) and 0.03 eV for O (2%; 8 molecules; 0.05 eV in the final-state part alone). In tests on a few insulators and semiconductors, a line moved by 0.03 eV on average and 0.16 at most with the holes twice as far apart, at the same coverage (21 holes, in PBEsol); by 0.03 eV on average and 0.10 at most with a thicker slab (9 holes, in PBEsol); by 0.01 eV on average and 0.08 at most with a finer k-mesh (15 holes, in PBEsol); by 0.03 eV on average and 0.13 at most with a cutoff of 600 eV and exact projectors (9 holes, in r²SCAN). Between our thin slabs of one compound, the distance of the substrate's own lines from each other varies by up to about 0.4 eV (0.7 in SrTiO₃). No shift of a surface species from a free molecule was checked against measurements, and such a one also has the error of the face's vacuum level. The lines are for this coverage, and include the field of the species in the other cells. In three PBEsol tests outside metals, a quarter of the coverage moved a line by 0.14 to 0.37 eV, or 14 to 27% of the species' change to the vacuum level. A line also depends on its structure: bonds 0.02 Å shorter moved one molecule's Hf 4f by 0.22 eV.", "not_calculated": "La's line, which charge transfer splits in two.", "substrate": {"about": "Its own lines are of a hole on one atom near the clean slab's middle, which is only 6 Å under its outermost atoms, moved by their initial-state shifts to the mean of that element's atoms there.", "doubt": "The energy of the hole in O was slow to settle, so such a line, and the shifts from it, are less sure.", "binding_energy_eV": {"O 1s": {"r²SCAN": 532.08, "HSE06": 532.0, "PBEsol": 532.34}}, "standard_deviation_of_those_atoms'_levels_in_r²SCAN_eV": {"O": 0.11}, "electronic_permittivity_in_the_slab's_middle_in_r²SCAN": 4.2, "change_of_the_vacuum_level_from_the_clean_face's_in_r²SCAN_eV": 0.7}, "lines": [{"line": "Al 2p3/2", "atom": "Al1", "which_is": "Al in AlClHO, bonded to O and Cl, and to 2 O of the surface", "atoms_like_it_with_itself": 1, "bond_lengths_ang": {"O": [1.73], "Cl": [2.2], "surface O": [1.72, 1.8]}, "height_over_the_clean_face's_outermost_heavy_atom_ang": 1.1, "doubt": "Its energy was slow to settle, as La₂O₃'s is without a hole too, and so is a little less sure.", "binding_energy_eV": {"r²SCAN": 77.47, "HSE06": 77.42, "PBEsol": 77.28}, "shifts": [{"from": "free AlMe2Cl's Al bonded to 2 C and Cl", "eV": {"r²SCAN": -2.98, "HSE06": -3.01, "PBEsol": -3.09}, "initial-state_part_in_r²SCAN_eV": -1.95, "final-state_part_in_r²SCAN_eV": -1.03}], "in_r²SCAN": {"bader_charge_without_and_with_the_hole_e": [2.45, 2.84], "species'_gain_of_bader_electrons_with_the_hole": 0.32, "correction_for_the_hole's_images_already_included_eV": 3.22}}, {"line": "Cl 2p3/2", "atom": "Cl2", "which_is": "Cl in AlClHO, bonded to Al", "atoms_like_it_with_itself": 1, "bond_lengths_ang": {"Al": [2.2]}, "hydrogen_bonds": ["accepted from O, 2.56 Å from the H"], "height_over_the_clean_face's_outermost_heavy_atom_ang": 2.2, "doubt": "Its energy was slow to settle, as La₂O₃'s is without a hole too, and so is a little less sure.", "binding_energy_eV": {"r²SCAN": 202.98, "HSE06": 202.97, "PBEsol": 202.97}, "shifts": [{"from": "free AlMe2Cl's Cl bonded to Al", "eV": {"r²SCAN": -2.37, "HSE06": -2.35, "PBEsol": -2.39}, "initial-state_part_in_r²SCAN_eV": -1.29, "final-state_part_in_r²SCAN_eV": -1.08}], "in_r²SCAN": {"bader_charge_without_and_with_the_hole_e": [-0.85, 0.0], "species'_gain_of_bader_electrons_with_the_hole": 0.13, "correction_for_the_hole's_images_already_included_eV": 3.39}}, {"line": "O 1s", "atom": "O3", "which_is": "O in AlClHO, bonded to H and Al", "atoms_like_it_with_itself": 1, "bond_lengths_ang": {"H": [0.96], "Al": [1.73]}, "hydrogen_bonds": ["accepted from O, 2.04 Å from the H"], "height_over_the_clean_face's_outermost_heavy_atom_ang": 2.1, "doubt": "Its energy was slow to settle, as La₂O₃'s is without a hole too, and so is a little less sure.", "binding_energy_eV": {"r²SCAN": 535.61, "HSE06": 535.57, "PBEsol": 535.61}, "shifts": [{"from": "the substrate's own line", "eV": {"r²SCAN": 3.53, "HSE06": 3.56, "PBEsol": 3.27}, "initial-state_part_in_r²SCAN_eV": 1.15, "final-state_part_in_r²SCAN_eV": 2.38}, {"from": "free H2O's O bonded to 2 H", "eV": {"r²SCAN": -4.29, "HSE06": -4.33, "PBEsol": -4.29}, "initial-state_part_in_r²SCAN_eV": -1.96, "final-state_part_in_r²SCAN_eV": -2.33}], "in_r²SCAN": {"bader_charge_without_and_with_the_hole_e": [-1.47, -0.84], "species'_gain_of_bader_electrons_with_the_hole": 0.12, "correction_for_the_hole's_images_already_included_eV": 3.43}}, {"line": "O 1s", "atom": "O4", "which_is": "surface O bonded to H and 2 La, and to Al of the species", "atoms_like_it_with_itself": 1, "bond_lengths_ang": {"H": [0.96], "La": [2.61, 2.75], "species Al": [1.8]}, "height_over_the_clean_face's_outermost_heavy_atom_ang": 0.2, "doubt": "Its energy was slow to settle, as La₂O₃'s is without a hole too, and so is a little less sure.", "binding_energy_eV": {"r²SCAN": 535.74, "HSE06": 535.71, "PBEsol": 535.69}, "shifts": [{"from": "the substrate's own line", "eV": {"r²SCAN": 3.66, "HSE06": 3.7, "PBEsol": 3.35}, "initial-state_part_in_r²SCAN_eV": 1.92, "final-state_part_in_r²SCAN_eV": 1.74}], "in_r²SCAN": {"bader_charge_without_and_with_the_hole_e": [-1.45, -0.88], "correction_for_the_hole's_images_already_included_eV": 3.09}}, {"line": "O 1s", "atom": "O5", "which_is": "surface O bonded to 3 La, and to Al of the species", "atoms_like_it_with_itself": 1, "bond_lengths_ang": {"La": [2.43, 2.49, 3.12], "species Al": [1.72]}, "height_over_the_clean_face's_outermost_heavy_atom_ang": -0.3, "doubt": "Its energy was slow to settle, as La₂O₃'s is without a hole too, and so is a little less sure.", "binding_energy_eV": {"r²SCAN": 532.82, "HSE06": 532.76, "PBEsol": 532.98}, "shifts": [{"from": "the substrate's own line", "eV": {"r²SCAN": 0.74, "HSE06": 0.76, "PBEsol": 0.65}, "initial-state_part_in_r²SCAN_eV": -0.01, "final-state_part_in_r²SCAN_eV": 0.75}], "in_r²SCAN": {"bader_charge_without_and_with_the_hole_e": [-1.51, -0.88], "correction_for_the_hole's_images_already_included_eV": 3.02}}], "agreement_of_the_functionals": {"shifts_whose_sign_they_agree_on": 6, "shifts_whose_sign_they_disagree_on": 0, "their_mean_span": "0.16 eV, or 5% of the shifts' mean size"}, "clean_face's_top_atoms'_binding_energies_in_r²SCAN_eV": ["O bonded to H and 2 La, 0.0 Å deep: 534.17", "O bonded to H and 3 La, 0.3 Å deep: 534.66", "O bonded to 4 La, 2.4 Å deep: 532.16", "O bonded to 6 La, 3.3 Å deep: 531.82", "O bonded to 5 La, 3.2 Å deep: 531.90"], "structure": {"about": "In Å, with z along the outward normal. The atoms with lines are numbered, and the rest of the species and the slab's nearest atoms follow.", "cell_ang": [[11.786, 0.0, 0.0], [-5.893, 10.207, 0.0], [0.0, 0.0, 25.0]], "atoms": ["Al1 0.00 0.00 0.00", "Cl2 0.20 1.90 1.09", "O3 -0.26 -1.35 1.05", "O4 1.56 -0.09 -0.90", "O5 -1.08 0.16 -1.32", "H -0.15 -1.29 1.99", "H 2.36 0.31 -0.56", "H 0.31 -2.67 -0.40", "La -1.69 -1.76 -2.67", "La 0.39 1.25 -3.00", "H -0.99 2.78 -1.00", "H -3.59 -0.43 -0.93", "La 2.39 -1.78 -2.71", "H 1.94 2.64 -0.95", "O -1.06 2.97 -1.95", "O 0.38 -2.87 -1.35", "O -3.94 -0.30 -1.82", "O 4.40 -0.35 -1.69", "O 2.12 2.64 -1.90", "O 0.37 -1.12 -3.64", "H 4.46 -0.94 -0.92", "O -1.82 0.73 -4.25", "La -3.28 1.88 -2.72", "O 2.65 0.59 -4.19"]}, "run_times": ["the ground state of a slab in VASP, in PBEsol and then r²SCAN and then HSE06, with its answer to a field (111 atoms): 5,032 s on 16 vCPUs (Intel Xeon).", "a core hole of a slab in VASP, in PBEsol and then r²SCAN and then HSE06, 5 runs (111 atoms): 1,999 to 4,109 s each on 16 vCPUs (AMD EPYC, Intel Xeon)."]}